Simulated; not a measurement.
{"formula": "LaRhPtIn", "space_group": "P-6m2", "property": "electric field gradients and quadrupole couplings", "method": {"name": "r²SCAN", "program": "dft", "known_error": "These runs use's own PAW data, which differ from the ground state's."}, "notes": ["The gradients are for atoms at rest. Vzz is the tensor's principal value of largest size. A coupling is the size of eQVzz/h, for the isotope's tabulated quadrupole moment Q (Stone, IAEA, INDC(NDS)-0833, 2021). A site's number counts its element's sites in the structure's order.", "Spin–orbit coupling is left out, which can move the gradients at and beside Pt and In. In our tests it moved some heavy elements' by next to nothing, and Bi's in Bi₂Se₃ by over half.", "We haven't compared a gradient at Pt with measurement, so the known error doesn't cover it."], "caution": "Some of these results are doubtful; see the notes after them.", "structure": {"cell": {"a": 4.578, "c": 9.486}, "sites": [["La", "1a", 0, 0, 0], ["La", "1d", "1/3", "2/3", 0.5], ["Rh", "2g", 0, 0, 0.3292], ["Pt", "2h", "1/3", "2/3", 0.1726], ["In", "2i", "2/3", "1/3", 0.2559]], "relaxed_in": "r²SCAN", "starting_structure": "a calculated one from the Open Quantum Materials Database"}, "values": {"sites": {"La1": {"Vzz_1e21_V_per_m2": -7.89, "asymmetry": 0.0, "isotope": "139La", "quadrupole_coupling_size_MHz": 39.3, "highest_NQR_line_MHz": 8.42}, "La2": {"Vzz_1e21_V_per_m2": -9.87, "asymmetry": 0.0, "isotope": "139La", "quadrupole_coupling_size_MHz": 49.2, "highest_NQR_line_MHz": 10.5}, "Rh": {"Vzz_1e21_V_per_m2": -1.07, "asymmetry": 0.0}, "Pt": {"Vzz_1e21_V_per_m2": 6.69, "asymmetry": 0.0, "Vzz_axis": "along c"}, "In": {"Vzz_1e21_V_per_m2": 15.6, "asymmetry": 0.0, "isotope": "115In", "quadrupole_coupling_size_MHz": 290, "highest_NQR_line_MHz": 48.4}}}, "ground_state": {"method": "r²SCAN", "program": "dft", "energy_above_hull_meV_per_atom": 63, "magnetic_order": "none"}, "notes_on_the_results": {"notes": ["By Löwdin's projections in the DFT code, Pt's d orbitals hold 9.06 electrons, and dxy + dx²−y² − (dxz + dyz)/2 − dz² is −0.08, with z along the axis of Vzz. These counts move charge from anions to cations, so they compare only between sites with like neighbours, and to about 0.03 electron. A positive imbalance makes Vzz more positive, but uneven p orbitals, which aren't counted, often outweigh it.", "The gradient at Pt is what is left of large parts that cancel.", "At La1, La2, Rh and In, a coarser mesh of k-points may change the gradient by up to a quarter, or by 0.04 × 10²¹ V/m² where it is small."]}, "run_times": {"this_property": ["r²SCAN single point with electric field gradients (8 atoms, 2,916 k-points): 1.8 min on 4 vCPUs (Intel Xeon).", "r²SCAN single point with electric field gradients on a coarser k-mesh as a check (8 atoms, 1,372 k-points): 65 s on 4 vCPUs (Intel Xeon).", "r²SCAN single point (8 atoms, 726 k-points): 31 s on 4 vCPUs (AMD EPYC).", "Together these used 14 vCPU-minutes."]}}